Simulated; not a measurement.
{"formula": "MgCd3S4", "space_group": "P-43m", "property": "point defect", "of": {"defect": "Cd vacancy"}, "method": {"name": "HSE06 supercell at one k-point, with the atoms held where r²SCAN+rVV10 left them after a search in PBEsol, and corrected for its size", "program": "VASP 6.6.1, with our DFT code for the band gap and the permittivities, and pydefect 0.10.1 for the correction", "known_error": "This sort of defect wasn't checked systematically, but donors' levels deeper than 0.1 eV were 0.3 eV from measured ones on average, and anion vacancies' 0.5 eV; it binds localised holes less deeply than our study in r²SCAN, by up to 2 eV in the widest gaps."}, "notes": ["Charges from +4 to −2 were calculated, in a supercell of 48 atoms whose images lie 10.0 Å apart. There, at one mean-value k-point, away from Γ, VASP relaxed 43 defect structures with PBEsol, and then, with r²SCAN+rVV10, the best at each charge that the defect held. A relaxation stops, often at its first step in the second functional, once it is predicted to gain under 4 meV more in the first or 8 meV in the second, and that gain is counted. One that runs out of steps may have up to 50 meV left. The size correction (after Kumagai and Oba) uses a static permittivity of 8.1.", "The remaining notes are on the crystal's structure and ground state.", "The gap in r²SCAN+rVV10 is typically 20 to 30% too narrow, by our tests."], "caution": "Some of these results are doubtful; see the notes after them.", "values": {"stable_charges": null, "transition_levels": null}, "structure": {"cell": {"a": 5.798}, "sites": [["Mg", "1a", 0, 0, 0], ["Cd", "3c", 0, 0.5, 0.5], ["S", "4e", 0.2435, 0.2435, 0.2435]], "relaxed_in": "r²SCAN+rVV10", "starting_structure": "a calculated one from the Alexandria database"}, "ground_state": {"method": "r²SCAN+rVV10", "program": "our DFT code", "energy_above_hull_meV_per_atom": 17, "magnetic_order": "none"}, "notes_on_the_results": {"notes": ["VASP then ran HSE06 on seven of the defect's structures and on the perfect cell, with the atoms held. Those are the states that were stable in r²SCAN or might become so, and the hybrid hasn't tested any other charge. The valence-band top is the perfect cell's highest level, moved by r²SCAN's step from its k-point to the true top, and the gap of 2.7 eV is HSE06's by our DFT code.", "Its levels in HSE06 aren't settled, since not every run finished soundly.", "Counting from the valence-band top, the study from r²SCAN+rVV10's energies, in the same gap, has (+4/+2) at 0.00 eV; (+2/−1) unsettled at 0.76 eV; (−1/−2) at 1.53 eV. That study's energy at a charge of −1 isn't plain r²SCAN's, whose self-interaction tends to spread a carrier. The trapped hole's energy is taken from its orbital, as calculated in the same structure without that carrier.", "These further numbers aren't settled. By HSE06's own states, at +4, +3, +2, 0, −1 and −2, (+4/+2) lies 0.17 eV above the valence-band top, (+2/0) lies 0.92 eV above the valence-band top, the metastable (−1/−2) lies 1.16 eV above the valence-band top and (0/−2) lies 1.29 eV above the valence-band top."]}, "run_times": {"this_property": ["Our DFT code, r²SCAN single point, 2 runs (8 atoms): 6 s (54 k-points) and 8 s (256 k-points) on 4 vCPUs (AMD EPYC).", "Our DFT code, r²SCAN single point with band energies, 3 runs (8 atoms): from 7 s (54 k-points, bands at 2 k-points) to 9 s (54 k-points, bands at 19 k-points) on 4 vCPUs (AMD EPYC), summing to 24 s.", "Our DFT code, HSE06 single point (8 atoms, 54 k-points): 14 s on 16 vCPUs (AMD EPYC).", "Our DFT code, r²SCAN DFPT Γ-point phonons, permittivity and Born charges with their ground state (8 atoms, 5×5×5 k-mesh, further k-points of its own for the field's response): 25 s on 16 vCPUs (AMD EPYC).", "pydefect, finite-size charge corrections, 53 runs: 1 to 3 s each on 4 vCPUs, summing to 1.9 min.", "Its runs, timed or not, include those on the perfect crystal, and the semilocal search for the defect's structures."]}}